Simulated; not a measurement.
{"formula": "La5PtAg2", "space_group": "Pbam", "property": "relaxed structure and formation energy", "method": {"name": "r²SCAN", "program": "dft", "known_error": "On alloys and other crystals with few anions or none in our tests, it missed measured formation enthalpies by 0.05 eV per atom and volumes by 1.5% on average. Its competing phases and elements may have used any of our builds. Put on one zero, their energies agreed within 0.13 meV per atom in nine of ten, but about one magnetic run in fifty ended in another state."}, "notes": ["DFT took every step of the relaxation. No distortion of lower symmetry was looked for, except any that an order of spins or orbitals brings, so the crystal may be unstable against one.", "The values with spin–orbit coupling rest on a further run, with no atom moved. All the others leave it out.", "The hull is built from a list of measured and predicted phases of these elements, in the same method. Most of those were relaxed by a learned potential and then loosely by DFT, which in a few left the potential's cell as it was.", "In our tests the cohesive energies of 22 transition metals missed by 0.4 eV per atom on average, and a compound carries its elements' errors in proportion.", "The states at the Fermi level are averaged over about 0.1 eV.", "A label such as La1 counts that element's sites, in the structure's order.", "The formation energy is relative to double hcp La, fcc Pt and fcc Ag.", "Our list of phases has no other structure of this formula, so none was compared."], "caution": "Some of these results are doubtful; see the notes after them.", "values": {"formation_energy_eV_per_atom": -0.438, "energy_above_hull_meV_per_atom": 48, "cohesive_energy_eV_per_atom": 4.32, "band_gap_eV": 0.0, "states_at_fermi_level_per_eV_per_atom": 1.12, "unenhanced_sommerfeld_coefficient_mJ_per_K2_per_mol_of_atoms": 2.63, "density_g_per_cm3": 7.64, "volume_Å3_per_atom": 30.02, "magnetic_order": "none", "formation_energy_with_spin_orbit_eV_per_atom": -0.436, "band_gap_with_spin_orbit_eV": 0.0, "states_at_fermi_level_with_spin_orbit_per_eV_per_atom": 1.11, "dimensions_of_bonding": 3, "is_polar": false, "nearest_neighbours_Å": {"La–Pt": 2.81, "La–Ag": 3.13}, "neighbours": {"La1": "4 Ag at 3.30 Å, 8 La (2 at 3.58, 4 at 3.70 and 2 at 3.90 Å) and 2 Pt at 3.69 Å", "La2": "1 Pt at 2.81 Å, 4 Ag (2 at 3.26 and 2 at 3.63 Å) and 8 La at 3.58 to 3.90 Å", "La3": "2 Pt at 3.11 Å, 3 Ag (1 at 3.13, 1 at 3.28 and 1 at 3.54 Å) and 7 La at 3.43 to 3.87 Å", "Pt": "8 La (2 at 2.81, 4 at 3.11 and 2 at 3.69 Å)", "Ag": "9 La at 3.13 to 3.63 Å"}, "lowest_mixture_of_other_formulas": [{"formula": "La7Pt3", "space_group": "P6_3mc", "share_of_atoms": 0.417, "formation_energy_eV_per_atom": -0.844, "structure_is_from": "the Materials Project"}, {"formula": "LaAg", "space_group": "Pnma", "share_of_atoms": 0.333, "formation_energy_eV_per_atom": -0.268, "structure_is_by_analogy": true}, {"formula": "La2Ag", "space_group": "Pnma", "share_of_atoms": 0.25, "formation_energy_eV_per_atom": -0.181, "structure_is_by_analogy": true}], "energy_above_that_mixture_meV_per_atom": 48}, "structure": {"cell": {"a": 7.375, "b": 12.555, "c": 5.188}, "sites": [["La", "2a", 0, 0, 0], ["La", "4g", 0.1595, 0.2965, 0], ["La", "4h", 0.1759, 0.5895, 0.5], ["Pt", "2c", 0, 0.5, 0], ["Ag", "4h", 0.0855, 0.845, 0.5]], "relaxed_in": "r²SCAN", "before_relaxation": {"source": "a calculated one from the Alexandria database", "space_group": "Pbam", "cell": {"a": 7.593, "b": 12.552, "c": 5.073}, "sites": [["La", "2a", 0, 0, 0], ["La", "4g", 0.1446, 0.2911, 0], ["La", "4h", 0.187, 0.5797, 0.5], ["Pt", "2c", 0, 0.5, 0], ["Ag", "4h", 0.0881, 0.8362, 0.5]]}}, "notes_on_the_results": {"notes": ["Started from a learned potential's guess instead, DFT relaxes the crystal into another form, which isn't clearly lower.", "No lower state came from starting with parallel or opposed spins."]}, "run_times": {"relaxation_and_ground_state": ["The learned potential PET-MAD, first guess at the structure, which DFT may not use (16 atoms): 16 s on 4 vCPUs (AMD EPYC).", "r²SCAN single point, 5 runs (16 atoms): from 45 s (96 k-points, light settings) to 2.0 min (20 k-points, spin-polarised) on 4 vCPUs (Intel Xeon), summing to 5.9 min.", "r²SCAN single point, 38 runs: from 14 s (16 atoms, 105 k-points, spin-polarised, light settings) to 2.6 min (16 atoms, 192 k-points, spin-polarised) on 16 vCPUs, summing to 27 min.", "r²SCAN relaxation, 4 runs (16 atoms): from 21 s (36 k-points, spin-polarised, 3 steps) to 72 s (72 k-points, 7 steps) on 16 vCPUs, summing to 3.0 min.", "r²SCAN single point with band energies (16 atoms, 108 k-points, bands at 108 k-points): 36 s on 16 vCPUs (Intel Xeon).", "r²SCAN single point with density of states (16 atoms, 48 k-points, 384-point k-mesh for the density of states): 26 s on 16 vCPUs (Intel Xeon).", "r²SCAN+SOC single point with density of states (16 atoms, 48 k-points, 384-point k-mesh for the density of states): 3.3 min on 16 vCPUs (Intel Xeon).", "Together these used 9.5 vCPU-hours."]}}